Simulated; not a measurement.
{"material": "amorphous SiO₂/largely crystalline HfO₂ with an oxide layer of 75% Dy and 25% Sn", "family": "dipole layers between amorphous silica and largely crystalline hafnia", "design": {"dopant": "Dy", "codopant": "Sn", "share": 25}, "added_cations_1e14_per_cm2": {"Dy": 5.44, "Sn": 1.81}, "method": "Learned potentials made this structure. NEP89 quenched the two films, and PET-MAD relaxed them, and then, with every mass set to 25 u, melted the middle of the stack at 5000 K, held it at 3200 K for 4.5 ps, cooled it to 1400 K in 9 ps and then to 100 K, and relaxed it. r²SCAN in our DFT code at 500 eV (PAW, Γ point, dipole correction) then relaxed it for up to 12 steps, towards 0.12 eV/Å. Atoms tagged 0 stayed where the potentials put them, and those tagged 2 moved as one body. The undoped stacks' and crystalline oxides' values were calculated beforehand in our DFT code, with the same PAW files. A threshold shift is the vacuum step of a blank, which is the same stack with a layer of HfO₂, less this stack's. The learned potential is poor for open 4f shells, so it melted Y in place of Dy, and only the DFT relaxation tells the two apart. There Dy is trivalent, with its 4f electrons held in the core, so their levels are left out of the gap.", "check_against_measurements": "This method missed its check: for six elements, differences between mean shifts were 0.32 V off, where 0.25 was allowed and predicting no change gives 0.44. That supports a large change's direction, and not its size. The other quantities are unchecked. Measured with Dy alone, in other stacks: about −0.25 V from a 1 nm cap, of which an unknown share reached the interface (Van Elshocht et al., Journal of Vacuum Science and Technology B 27, 209, 2009). No measured shift was compared for Sn.", "limits": "There is no silicon channel, gate metal or fixed charge, and the layer was put at the interface by hand. The potentials have no explicit long-range electrostatics. PET-MAD's energies favour large dipoles more than r²SCAN's do, so it probably exaggerates differences between layers. The slab's free faces can set its gap. The melt's height is fixed by an assumed volume for each oxide, which the added thickness mostly repeats.", "note": "This is one small glass. Its step scatters from glass to glass by 0.6 to 1.2 V, depending on the layer, so only the mean of many is a prediction. A state's shares are as our DFT code divides it among the atoms, and another division would give other shares.", "caution": "Some of these results are doubtful; see the notes after them.", "zero_of_the_shifts": "The blank only adds HfO₂ to HfO₂, which should shift nothing, yet its vacuum step lies 0.26 ± 0.05 V from that of the stack with no layer, for an unknown cause. So the zero of these shifts is unsure by about that much, and those from the blank were mostly more negative than the measured ones. This layer's mean shift is negative from the blank and positive from the stack with no layer, so the calculation doesn't show which way it moves a threshold.", "threshold_shift_of_all_cells_V": {"mean": -0.245, "standard_error": 0.073, "cells": 123, "mean_from_the_stack_with_no_layer": 0.01}, "r2SCAN": {"vacuum_step_hafnia_less_silica_eV": -2.468, "slab_gap_eV": 2.779, "highest_filled_state_shares": {"O": 0.95, "Si": 0.03, "Hf": 0.0, "Dy": 0.02, "Sn": 0.0}, "lowest_empty_state_shares": {"O": 0.58, "Si": 0.01, "Hf": 0.09, "Dy": 0.03, "Sn": 0.29}, "threshold_shift_V": 1.04, "largest_force_left_eV_per_angstrom": 0.112, "dopants": {"Dy": {"effective_coordination_number": 5.55, "oxygen_bond_angstrom": 2.277, "share_of_its_oxygens_on_Si": 0.4, "share_of_its_oxygens_on_Hf": 0.52}, "Sn": {"effective_coordination_number": 4.39, "oxygen_bond_angstrom": 1.992, "share_of_its_oxygens_on_Si": 0.12, "share_of_its_oxygens_on_Hf": 0.62}}, "Si_O_Si_bridges": 45, "oxygens_on_one_Si": 7, "O_O_bonds": 0}, "structure_from_the_learned_potentials": {"cell_angstrom": [10.5, 10.5, 29.0], "elements": "O Si Si Si O O O Si O O O Si Si O Si O Si Si Si O Si O O Si O O O Si Si O O O O O Si O O Si O O Si O O O O Si O O Si O O O O Si O Si O O O Si Si O O Si O O O O O O O O O O O O O O O Hf O O O Hf O O O Hf O O Hf O Hf O O O O Hf O O O Hf O O Hf O O Hf Hf Hf O O O Hf O Hf O O O O O Hf Hf Hf Hf O O O Hf Hf O O Hf O O O Hf Hf Hf O Hf O O O O O O O O Dy O Dy Dy O O O Dy O Sn Dy O O Sn O Dy", "tags": "001111000001101110010001101001100011101001111100110101001111100011011110122121111112121212212111211222211221211221212212121221111222122211212221111111111111111111111", "positions_angstrom": [[3.377, 3.662, 5.834], [4.443, 4.417, 6.817], [6.902, 6.284, 9.054], [4.56, 0.511, 12.514], [8.18, 5.74, 12.796], [1.96, 7.193, 11.819], [4.053, 10.207, 8.282], [3.452, 9.07, 7.279], [10.32, 10.194, 5.647], [0.429, 7.787, 6.93], [9.6, 4.135, 7.145], [4.542, 5.634, 13.748], [5.108, 0.066, 9.554], [0.727, 4.237, 5.19], [5.735, 3.24, 12.155], [4.177, 0.365, 10.908], [0.69, 8.019, 11.207], [1.226, 7.245, 8.279], [0.24, 4.218, 8.264], [0.744, 5.011, 11.921], [5.361, 7.169, 6.762], [0.87, 9.965, 8.102], [9.397, 2.346, 5.156], [8.27, 7.008, 11.814], [0.52, 1.3, 10.022], [4.699, 8.564, 6.375], [8.044, 0.916, 11.486], [9.644, 3.925, 5.558], [10.428, 0.563, 8.777], [1.014, 9.502, 11.5], [8.867, 10.468, 9.195], [4.219, 6.012, 6.695], [7.773, 5.666, 7.789], [6.551, 6.678, 5.77], [0.503, 3.531, 11.116], [4.746, 3.302, 10.896], [10.235, 3.868, 9.733], [0.819, 9.331, 6.602], [5.579, 1.749, 12.803], [2.749, 7.837, 8.117], [1.814, 3.294, 6.036], [7.341, 8.177, 12.5], [3.289, 0.87, 13.454], [5.208, 9.638, 13.039], [8.276, 4.907, 15.808], [2.296, 5.63, 11.829], [6.019, 4.172, 6.425], [0.948, 5.666, 8.375], [7.526, 0.312, 10.017], [6.281, 1.246, 9.311], [9.992, 1.498, 7.524], [9.812, 7.495, 11.907], [1.41, 1.772, 5.626], [4.438, 4.488, 9.845], [2.364, 9.515, 6.151], [7.235, 5.285, 6.28], [6.19, 8.197, 14.965], [1.948, 2.952, 11.353], [0.54, 7.754, 9.628], [8.36, 2.285, 12.327], [5.976, 8.26, 13.337], [4.112, 3.984, 8.342], [5.928, 7.349, 8.29], [10.37, 1.303, 5.942], [5.845, 5.287, 9.773], [9.876, 2.861, 12.108], [1.483, 3.366, 7.634], [8.334, 2.409, 13.991], [6.367, 9.581, 10.095], [7.288, 3.354, 11.749], [3.213, 5.337, 10.515], [8.346, 4.826, 5.163], [10.081, 3.678, 17.924], [3.369, 5.22, 22.026], [10.368, 10.469, 22.023], [4.557, 10.303, 16.446], [6.867, 7.747, 21.836], [8.573, 3.746, 19.971], [5.0, 3.7, 19.342], [5.061, 0.066, 18.375], [6.163, 8.919, 18.41], [1.628, 1.315, 20.179], [2.03, 9.045, 16.379], [10.369, 3.746, 23.412], [8.613, 1.257, 20.086], [8.617, 2.452, 23.783], [8.614, 8.934, 19.606], [1.618, 1.083, 22.306], [0.132, 0.606, 13.739], [5.117, 7.705, 23.791], [3.369, 3.744, 23.409], [10.438, 0.838, 18.35], [5.12, 1.082, 22.306], [3.93, 6.75, 17.866], [9.899, 6.592, 17.988], [6.855, 1.043, 18.21], [3.367, 2.493, 21.822], [8.621, 10.467, 18.201], [5.141, 1.23, 20.178], [1.622, 4.892, 23.843], [3.368, 10.466, 22.02], [8.618, 6.338, 22.323], [1.617, 2.452, 23.777], [1.554, 6.151, 16.494], [1.382, 4.275, 17.004], [8.618, 10.149, 23.84], [10.369, 5.222, 22.03], [6.933, 7.596, 19.64], [10.367, 9.002, 23.418], [1.803, 0.021, 17.939], [1.568, 1.299, 16.334], [5.118, 2.451, 23.778], [10.361, 2.497, 21.825], [8.601, 4.994, 18.402], [5.119, 4.891, 23.842], [10.251, 7.638, 19.738], [10.359, 7.749, 21.837], [8.616, 7.706, 23.798], [3.399, 9.383, 18.98], [6.867, 2.495, 21.823], [5.151, 6.766, 20.235], [8.618, 1.085, 22.308], [6.846, 2.567, 19.64], [5.12, 6.334, 22.319], [6.87, 3.744, 23.411], [7.124, 3.667, 17.849], [3.415, 1.378, 18.15], [1.746, 3.713, 19.109], [0.433, 7.798, 16.584], [3.368, 9.0, 23.415], [6.87, 5.22, 22.028], [1.619, 10.147, 23.837], [10.368, 2.482, 19.636], [5.117, 10.147, 23.838], [1.616, 7.706, 23.79], [8.62, 4.893, 23.844], [3.369, 7.496, 19.607], [3.312, 2.642, 19.721], [6.868, 9.0, 23.417], [3.212, 3.677, 16.671], [1.618, 6.335, 22.32], [6.869, 10.467, 22.023], [3.366, 7.745, 21.835], [8.59, 6.38, 20.167], [4.991, 7.006, 12.986], [4.646, 5.937, 15.336], [7.86, 6.813, 10.239], [9.042, 9.024, 16.833], [5.589, 2.888, 15.833], [3.72, 1.701, 15.593], [0.434, 3.636, 15.267], [9.871, 5.232, 13.931], [1.418, 0.912, 12.02], [1.594, 6.699, 20.166], [0.768, 8.816, 18.543], [5.415, 4.353, 13.287], [7.867, 7.285, 15.995], [8.762, 1.524, 16.45], [10.379, 1.681, 15.253], [4.069, 8.088, 16.146], [3.019, 5.304, 13.255], [9.843, 7.116, 15.053], [7.531, 3.011, 15.825], [7.043, 6.382, 17.966], [5.047, 4.742, 17.271]]}, "structure_after_r2SCAN": {"cell_angstrom": [10.5, 10.5, 29.0], "elements": "O Si Si Si O O O Si O O O Si Si O Si O Si Si Si O Si O O Si O O O Si Si O O O O O Si O O Si O O Si O O O O Si O O Si O O O O Si O Si O O O Si Si O O Si O O O O O O O O O O O O O O O Hf O O O Hf O O O Hf O O Hf O Hf O O O O Hf O O O Hf O O Hf O O Hf Hf Hf O O O Hf O Hf O O O O O Hf Hf Hf Hf O O O Hf Hf O O Hf O O O Hf Hf Hf O Hf O O O O O O O O Dy O Dy Dy O O O Dy O Sn Dy O O Sn O Dy", "tags": "001111000001101110010001101001100011101001111100110101001111100011011110122121111112121212212111211222211221211221212212121221111222122211212221111111111111111111111", "positions_angstrom": [[3.377, 3.662, 5.834], [4.443, 4.417, 6.817], [6.904, 6.274, 9.054], [4.634, 0.357, 12.418], [8.181, 5.779, 12.878], [1.821, 6.867, 11.904], [4.053, 10.207, 8.282], [3.452, 9.07, 7.279], [10.32, 10.194, 5.647], [0.429, 7.787, 6.93], [9.6, 4.135, 7.145], [4.645, 5.345, 13.533], [5.154, -0.032, 9.49], [0.727, 4.237, 5.19], [5.882, 3.028, 11.927], [4.243, 0.217, 10.84], [0.761, 7.89, 11.21], [1.226, 7.245, 8.279], [0.24, 4.218, 8.264], [0.762, 4.597, 11.844], [5.361, 7.169, 6.762], [0.87, 9.965, 8.102], [9.397, 2.346, 5.156], [8.31, 7.001, 11.808], [0.444, 1.332, 10.068], [4.699, 8.564, 6.375], [8.077, 0.587, 11.401], [9.644, 3.925, 5.558], [10.428, 0.563, 8.777], [1.455, 9.285, 11.375], [8.927, 10.36, 9.117], [4.219, 6.012, 6.695], [7.773, 5.666, 7.789], [6.551, 6.678, 5.77], [0.596, 3.043, 10.875], [4.85, 3.137, 10.722], [10.244, 3.749, 9.688], [0.819, 9.331, 6.602], [5.715, 1.555, 12.613], [2.749, 7.837, 8.117], [1.814, 3.294, 6.036], [7.295, 8.13, 12.409], [3.363, 0.745, 13.341], [5.172, 9.467, 13.008], [8.305, 4.235, 15.617], [2.242, 5.324, 11.812], [6.019, 4.172, 6.425], [0.948, 5.666, 8.375], [7.548, 0.116, 9.901], [6.348, 1.124, 9.264], [9.992, 1.498, 7.524], [9.792, 7.64, 11.87], [1.41, 1.772, 5.626], [4.472, 4.43, 9.83], [2.364, 9.515, 6.151], [7.235, 5.285, 6.28], [6.184, 7.853, 14.831], [2.087, 2.662, 11.268], [0.52, 7.705, 9.632], [8.43, 1.968, 12.14], [5.929, 8.073, 13.241], [4.112, 3.984, 8.342], [5.928, 7.349, 8.29], [10.37, 1.303, 5.942], [5.844, 5.289, 9.796], [9.955, 2.542, 12.005], [1.483, 3.366, 7.634], [8.38, 2.195, 13.772], [6.388, 9.416, 9.954], [7.449, 3.102, 11.513], [3.212, 5.185, 10.512], [8.346, 4.826, 5.163], [10.084, 2.895, 17.508], [3.371, 4.453, 21.628], [10.37, 9.702, 21.625], [4.526, 9.731, 16.14], [6.869, 6.98, 21.438], [8.6, 3.004, 19.568], [5.021, 3.011, 19.069], [5.042, -0.622, 18.055], [6.02, 8.166, 18.084], [1.622, 0.551, 19.749], [1.997, 8.49, 16.06], [10.371, 2.979, 23.014], [8.584, 0.497, 19.724], [8.619, 1.686, 23.385], [8.59, 8.166, 19.197], [1.62, 0.316, 21.908], [0.094, 0.255, 13.604], [5.119, 6.938, 23.394], [3.371, 2.978, 23.011], [10.352, 0.102, 17.956], [5.122, 0.315, 21.908], [3.957, 6.087, 17.577], [10.16, 5.689, 17.654], [6.838, 0.318, 17.84], [3.369, 1.727, 21.425], [8.581, 9.7, 17.8], [5.148, 0.515, 19.821], [1.624, 4.126, 23.445], [3.37, 9.7, 21.622], [8.62, 5.571, 21.925], [1.619, 1.685, 23.379], [1.8, 5.665, 16.155], [1.371, 3.873, 16.838], [8.62, 9.382, 23.442], [10.371, 4.455, 21.632], [6.927, 6.858, 19.225], [10.369, 8.235, 23.021], [1.773, -0.64, 17.68], [1.566, 0.735, 16.156], [5.12, 1.684, 23.38], [10.363, 1.731, 21.427], [8.628, 4.28, 17.976], [5.121, 4.124, 23.444], [10.263, 6.868, 19.35], [10.361, 6.982, 21.439], [8.618, 6.939, 23.4], [3.366, 8.696, 18.63], [6.869, 1.728, 21.426], [5.16, 6.0, 19.859], [8.62, 0.318, 21.911], [6.85, 1.836, 19.287], [5.122, 5.567, 21.922], [6.872, 2.978, 23.013], [7.089, 2.972, 17.54], [3.428, 0.72, 17.843], [1.621, 3.068, 18.942], [0.48, 7.143, 16.231], [3.37, 8.234, 23.017], [6.872, 4.454, 21.63], [1.621, 9.381, 23.439], [10.34, 1.757, 19.246], [5.119, 9.38, 23.44], [1.618, 6.939, 23.392], [8.622, 4.126, 23.446], [3.378, 6.819, 19.275], [3.289, 2.033, 19.337], [6.87, 8.233, 23.02], [3.182, 3.146, 16.694], [1.62, 5.568, 21.922], [6.871, 9.7, 21.625], [3.368, 6.978, 21.437], [8.596, 5.626, 19.754], [4.947, 6.811, 12.855], [4.875, 5.488, 15.13], [7.903, 6.727, 10.243], [9.007, 8.212, 16.481], [5.509, 2.422, 15.526], [3.684, 1.199, 15.508], [0.576, 3.158, 15.063], [9.783, 4.459, 13.61], [1.511, 0.678, 12.077], [1.616, 5.97, 19.787], [0.736, 8.127, 18.226], [5.633, 4.186, 13.018], [7.867, 6.541, 15.384], [8.653, 0.846, 16.085], [10.409, 1.241, 15.196], [4.058, 7.512, 15.921], [3.108, 4.975, 13.16], [9.976, 6.324, 14.766], [7.442, 2.382, 15.559], [7.107, 5.714, 17.547], [5.095, 4.199, 17.031]]}, "notes_on_the_results": {"known_limit": "Where our DFT code holds a lanthanide's 4f shell in the core, it uses pslibrary's PAW files with an added f projector. That projector was set by agreement with VASP, so a repeat in VASP isn't wholly independent. "}, "run_times": ["melt and quench of 2 cells with the learned potential PET-MAD, 64 runs (165 atoms): 2,145 to 5,283 s each on 4 vCPUs (AMD EPYC, Intel Xeon).", "r²SCAN relaxation in our DFT code, 126 runs (165 atoms): 118 to 1,327 s each on 16 vCPUs (AMD EPYC, Intel Xeon).", "HSE06 single point in our DFT code, 4 runs (165 atoms): 868 to 1,175 s each on 16 vCPUs (AMD EPYC, Intel Xeon)."]}